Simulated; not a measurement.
{"material": "amorphous Si₅₇C₄₃ at 2.589 g/cm³", "nominal_atomic_percent": {"C": 43.0, "Si": 57.0}, "how_its_cells_were_made": "Learned potentials (NEPs) cooled 6 melts of about 100 atoms (starting temperature 3400 to 3700 K) at 29 to 520 K/ps, at the stated density. Of several coolings of each, the amorphous one of lowest energy was annealed by the learned potential PET-MAD. The amorphous ones were 6 from the NEP fitted to PBEsol. VASP, in r²SCAN+rVV10 without spin, then relaxed each glass's atoms at 0 K. Springs hindered gas molecules from forming while it was hot. The density is an input. So fast a quench leaves far more dangling bonds than a real film has, and the composition may really crystallise or unmix.", "cell": "Number 5 of 6. One cell's values scatter about the glass's.", "atoms_in_the_cell": {"C": 43, "Si": 57}, "structure": {"method": "A learned potential's quench, last relaxed in r²SCAN+rVV10 by our DFT code.", "cubic_cell_side_angstrom": 11.074, "positions_angstrom": {"C": [[6.06, 0.84, 7.01], [5.76, 8.73, 7.47], [2.39, 8.03, 4.66], [8.6, 10.04, 6.55], [9.32, 10.2, 0.57], [9.59, 7.38, 11.06], [0.12, 8.87, 3.11], [6.2, 10.89, 1.47], [9.88, 1.94, 10.35], [1.74, 1.29, 9.42], [3.88, 8.11, 10.02], [6.87, 8.36, 10.79], [7.2, 10.96, 9.38], [10.73, 7.88, 6.13], [0.77, 3.81, 8.37], [6.79, 0.32, 4.2], [8.83, 1.86, 6.39], [0.98, 8.53, 0.31], [5.4, 8.47, 3.81], [1.55, 5.46, 5.68], [0.71, 10.67, 5.81], [0.03, 9.61, 8.72], [8.15, 8.71, 2.72], [4.59, 6.27, 5.72], [8.3, 7.19, 8.03], [3.13, 10.59, 7.87], [3.16, 9.59, 1.9], [9.64, 4.94, 6.47], [4.4, 5.47, 8.52], [11.05, 6.48, 8.7], [9.9, 6.16, 3.85], [0.3, 2.64, 5.4], [9.68, 0.33, 3.78], [2.51, 7.74, 7.68], [7.29, 6.24, 2.17], [9.73, 1.33, 7.7], [6.82, 4.39, 7.1], [3.68, 10.92, 4.71], [7.15, 2.49, 8.99], [9.07, 4.71, 9.52], [2.88, 2.12, 6.59], [0.89, 0.34, 1.21], [7.62, 7.14, 5.42]], "Si": [[7.33, 10.16, 0.01], [2.3, 0.59, 0.01], [6.89, 1.37, 2.52], [6.72, 7.7, 8.87], [7.63, 4.32, 1.9], [2.72, 9.05, 0.0], [4.25, 0.09, 1.53], [5.83, 7.72, 5.63], [6.96, 10.31, 7.58], [0.14, 6.92, 2.79], [0.59, 7.95, 7.81], [0.25, 6.77, 0.52], [4.2, 2.91, 5.31], [0.22, 0.98, 4.59], [7.33, 4.28, 9.01], [1.31, 1.6, 2.62], [1.19, 5.43, 9.68], [5.33, 0.75, 5.3], [3.36, 1.38, 8.32], [8.42, 0.34, 5.19], [2.08, 6.18, 3.89], [5.79, 1.22, 8.88], [8.24, 7.04, 3.66], [2.81, 6.89, 6.09], [10.33, 10.67, 7.25], [10.88, 3.41, 1.99], [8.53, 1.31, 9.21], [3.96, 8.94, 8.15], [10.36, 4.83, 8.12], [8.03, 7.61, 1.03], [9.62, 9.81, 2.61], [10.18, 0.75, 0.64], [1.67, 10.52, 9.03], [9.41, 4.33, 3.46], [3.63, 9.16, 3.79], [1.49, 3.51, 6.47], [10.8, 6.08, 5.55], [5.49, 6.89, 2.53], [4.3, 5.36, 4.01], [5.0, 4.89, 6.93], [0.1, 2.17, 8.94], [3.09, 6.61, 9.05], [9.23, 1.66, 2.5], [5.25, 7.48, 0.13], [7.99, 5.77, 6.66], [7.18, 2.46, 7.08], [9.4, 3.64, 0.01], [2.5, 0.17, 6.16], [10.43, 9.06, 10.59], [5.69, 5.68, 9.78], [8.86, 8.21, 6.47], [6.61, 9.77, 3.11], [0.7, 8.93, 4.93], [9.36, 6.58, 9.44], [9.71, 3.31, 5.54], [3.51, 1.35, 3.44], [1.24, 9.65, 1.84]]}}, "density": {"method": "It's an input.", "g_per_cm3": 2.59}, "pressure": {"method": "The static pressure at that density, in r²SCAN+rVV10 by our DFT code.", "known_error": "It was within 1.5 GPa of VASP's in 19 films. It depends on the quench, and isn't a prediction of a deposited film's stress.", "gpa": -6.2}, "thermal_conductivity": {"method": "Calculated by the harmonic theory of Allen and Feldman, in r²SCAN+rVV10 without spin, by our plane-wave PAW DFT code. That relaxed the cell's atoms again at its volume, to 0.003 eV/Å, and found its force constants by perturbation theory, at 500 eV and the k-point (¼, ¼, ¼). They were interpolated to 4×4×4 wavevectors. The long-ranged forces of the Born charges are left out in this cell, where the filled and empty levels at that k-point, which may be a defect's, lie within 0.5 eV, and the levels there are smeared by 0.05 eV. A mode's diffusivity sums its couplings to the others by the heat flux, and we gave that sum's delta function a Gaussian's standard deviation of 1.6 meV, which is four spacings of the lower half of the modes. The modes have Bose–Einstein statistics, and the structure is frozen at every temperature. Anharmonicity, the long free paths of sound waves, any electrons' heat and a film's interfaces are left out.", "known_error": "It failed its check, and can read far too low. For 17 films of silicon nitride, silicon and carbon at room temperature, it gave a median 0.7 of the measured value, and 0.4 to 1.0 for eight in ten. It told them apart no better than one constant does. Hydrogenated silicon came out at a third of the measured value, and a bulk diamond-like carbon at under a tenth. Three carbon films read 0.8 to 1.5 at room temperature, and 0.4 to 0.9 at 100 K.", "cautions": ["Some of these results are doubtful; see the notes after them."], "at_300_k_w_per_m_k": 1.01, "along_x_y_and_z_at_300_k_w_per_m_k": [1.13, 0.911, 0.981], "by_temperature_w_per_m_k": {"100 K": 0.437, "150 K": 0.67, "200 K": 0.83, "250 K": 0.936, "300 K": 1.01, "400 K": 1.09, "500 K": 1.14, "600 K": 1.17}, "notes_on_the_results": {"cautions": ["In this cell, halving or doubling the Gaussian changes the value at 100 K by 20%."]}}, "run_times": ["r²SCAN+rVV10 relaxation, perturbation theory and Allen–Feldman sums in our DFT code (100 atoms): 835 s on 16 vCPUs (Intel Xeon)."]}